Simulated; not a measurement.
{"formula": "Sr6Mg7", "space_group": "R-3m", "property": "plasma frequency and Fermi velocity", "method": {"name": "r²SCAN", "program": "The DFT code and BoltzTraP2 26.3.1", "known_error": "In our tests on 28 metals, its plasma frequencies missed the measured ones by 13% in the median and were mostly too high, most of all in the magnets Fe and FeSn, at 1.7 and 2.6 times the measured."}, "notes": ["BoltzTraP2 interpolated the bands from 2891 irreducible k-points. The sums over the Fermi surface are at 300 K, without spin–orbit coupling. The plasma frequency is Drude's, unscreened. All electrons are taken to have one mean free path λ, which isn't calculated. Correlations that make electrons heavier are left out."], "values": {"plasma_frequency_eV": 3.28, "rms_fermi_velocity_1e5_m_per_s": 4.11, "resistivity_times_mean_free_path_1e-16_ohm_m2": 20.3, "lowest_plasma_frequency_eV": 3.13, "highest_plasma_frequency_eV": 3.36, "resistivity_times_mean_free_path_along_best_axis_1e-16_ohm_m2": 19.5, "resistivity_times_mean_free_path_along_worst_axis_1e-16_ohm_m2": 22.2}, "structure": {"cell": {"a": 6.622, "c": 36.831}, "sites": [["Sr", "6c", 0, 0, 0.1688], ["Sr", "6c", 0, 0, 0.3464], ["Sr", "6c", 0, 0, 0.447], ["Mg", "3a", 0, 0, 0], ["Mg", "18h", 0.1654, 0.8346, 0.9282]], "relaxed_in": "r²SCAN", "starting_structure": "a calculated one from the Alexandria database"}, "ground_state": {"method": "r²SCAN", "program": "dft", "energy_above_hull_meV_per_atom": 57, "magnetic_order": "none"}, "notes_on_the_results": {"notes": ["The plasma frequency is 3.36 eV in the ab plane and 3.13 along c, with a root mean square of 3.28. On their own k-mesh, these sums have 0.88 states per eV and atom at the Fermi level.", "The resistivity times λ is 19.5 × 10⁻¹⁶ Ω m² in the ab plane and 22.2 along c, with a harmonic mean of 20.3."]}, "run_times": {"this_property": ["r²SCAN single point with band energies, 12 runs (13 atoms, 108 k-points): from 7 s (bands at 28 k-points) to 70 s (bands at 1,445 k-points) on 16 vCPUs (AMD EPYC), summing to 5.7 min.", "BoltzTraP2, band interpolation and Boltzmann transport, 6 runs (13 atoms): from 3 s (9 bands, 28 irreducible k-points) to 60 s (10 bands, 2,891 irreducible k-points) on 4 vCPUs (AMD EPYC), summing to 81 s.", "Together these used 97 vCPU-minutes."]}}